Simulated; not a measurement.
{"formula": "Cs2Li2NpS4", "space_group": "C2/m", "property": "orbital make-up of the electronic states", "method": {"name": "r²SCAN+rVV10, with Löwdin's projections of the states", "program": "our DFT code", "known_error": "In our tests on 61 crystals, our DFT code and VASP agreed within 0.05 eV on a centre and 1 point on a share nine times in ten, but another choice of orbitals often changes a share by 10 to 60% of itself, and typically moves a centre by 0.1 eV, or by 0.3 for an early metal's d and 0.7 for a metal's p."}, "notes": ["Our DFT code projects the states on free atoms' orbitals, made orthogonal by Löwdin's method, and our own script averages over energy, so counts and shares are approximate.", "A shell's centre is the mean energy of the middle 80% of its filled states, over all its element's atoms, and its marks are the means around their 10% and 90% points. Its count includes its share of the bonds, so a formally empty shell has one too.", "Energies are from the valence-band top, and states are counted down to −12 eV, or −17 for Cs 5p, Np 6d and S 3p. A shell may have gaps between its marks, so its centre is a mean and needn't be a level. Weight in a distant band can pull a mark far out, and the centre too.", "In reality the 5f states of Np are much changed by spin–orbit coupling and by correlation, which are left out, so their figures are only a rough guide.", "The shares of the highest filled and the lowest empty state are means over any states that are degenerate with them. Those within 0.3 eV can differ, since a flatter band nearby can outweigh that state.", "The rest of the states lies in shells that aren't named, such as most elements' outer s, or in no orbital, as between the atoms. Most metals' empty p shells aren't projected on, so their neighbours' counts and shares take in part of that weight.", "The empty d shell of Cs isn't projected on, so the other atoms' shares take in part of that weight.", "The d shell of Np is wide enough to take in part of the neighbours' states, so its weight in the filled states can be too high.", "These states are calculated without spin–orbit coupling, which would split Cs 5p.", "The remaining notes are on the crystal's structure and ground state.", "A partly filled 5f shell has several states in r²SCAN, and a calculation can end in one that is up to 0.1 eV per atom above the lowest, with another gap and another ranking of the magnetic orders.", "The ground state's moments on neptunium are the spins alone, without the orbital moments that spin–orbit coupling brings. The real moments on neptunium, and their order, may be quite different, or they may vanish.", "r²SCAN puts the filled 5f levels of neptunium too high and the empty ones too low, so the real gap may be much wider than r²SCAN's.", "With spin–orbit coupling a gap in r²SCAN+rVV10 is usually too narrow, so it needn't be nearer the real one than the gap without.", "r²SCAN+rVV10 can choose the wrong magnetic order, or give one to a crystal that really has none."], "structure": {"cell": {"a": 14.979, "b": 4.136, "c": 7.902, "beta": 108.66}, "sites": [["Cs", "4i", 0.1403, 0, 0.5621], ["Li", "4i", 0.3191, 0, 0.0151], ["Np", "2a", 0, 0, 0], ["S", "4i", 0.1885, 0, 0.1453], ["S", "4i", 0.4817, 0, 0.2159]], "relaxed_in": "r²SCAN+rVV10", "starting_structure": "a calculated one from the Alexandria database"}, "values": {"filled_shells": {"Cs 5p": {"electrons_per_atom": 5.9, "centre_eV": -8.2, "lower_mark_eV": -8.6, "upper_mark_eV": -7.9}, "Np 6d": {"electrons_per_atom": 2.3, "centre_eV": null, "lower_mark_eV": null, "upper_mark_eV": -1.6}, "Np 5f": {"electrons_per_atom": 3.9, "centre_eV": -0.62, "lower_mark_eV": -1.7, "upper_mark_eV": -0.1}, "S 3p": {"electrons_per_atom": 4.9, "centre_eV": -1.69, "lower_mark_eV": -2.8, "upper_mark_eV": -0.8}}, "shares_within_0.3_eV_of_the_valence_band_top_percent": {"Np 5f": 73, "S 3p": 25, "the rest": 2}, "shares_within_0.3_eV_of_the_conduction_band_bottom_percent": {"Np 5f": 82, "S 3p": 12, "Np 6d": 2, "the rest": 4}, "shares_of_the_highest_filled_state_percent": {"Np 5f": 66, "S 3p": 33, "the rest": 2}, "shares_of_the_lowest_empty_state_percent": {"Np 5f": 84, "S 3p": 7, "Np 6d": 6, "the rest": 3}}, "ground_state": {"method": "r²SCAN+rVV10", "program": "our DFT code", "energy_above_hull_meV_per_atom": 0, "magnetic_order": "antiferromagnetic"}, "notes_on_the_results": {"notes": ["Part of Np 6d lies far down, among the s bands, which pull its lower mark down to −11.6 eV, and can pull its centre too, which comes out at −3.88 eV, so neither is given as a value.", "The highest energy at which Cs 5p holds most of the states is −7.77 eV, and the next band begins 4.55 eV above that."]}, "run_times": {"this_property": ["Our DFT code, r²SCAN+rVV10 single point with density of states (18 atoms, 4×4×4 k-mesh, 8×8×8 k-mesh for the density of states, spin-polarised): 7.6 min on 16 vCPUs (Intel Xeon)."]}}